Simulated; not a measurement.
{"formula": "MnRhIr2", "space_group": "I4/mmm", "property": "relaxed structure and formation energy", "method": {"name": "r²SCAN", "program": "dft", "known_error": "On magnetic metals in our tests, it missed measured formation enthalpies by 0.08 eV per atom and volumes by 2% on average. Its competing phases and elements may have used any of our builds. Put on one zero, their energies agreed within 0.13 meV per atom in nine of ten, but about one magnetic run in fifty ended in another state."}, "notes": ["A learned potential took the relaxation's first steps, and DFT finished it. No distortion of lower symmetry was looked for, except any that an order of spins or orbitals brings, so the crystal may be unstable against one.", "The values with spin–orbit coupling rest on a further run, with no atom moved and the spins started along c. All the others leave it out.", "The hull is built from a list of measured and predicted phases of these elements, in the same method. Most of those were relaxed by a learned potential and then loosely by DFT, which in a few left the potential's cell as it was.", "In our tests the cohesive energies of 22 transition metals missed by 0.4 eV per atom on average, and a compound carries its elements' errors in proportion.", "The states at the Fermi level are averaged over about 0.1 eV.", "The formation energy is relative to antiferromagnetic δ-Mn (lower in r²SCAN than its usual form), fcc Rh and fcc Ir.", "Our list of phases has no other structure of this formula, so none was compared.", "r²SCAN can give a metal moments that are too large, or that the real one lacks, and can choose the wrong order."], "structure": {"cell": {"a": 3.809, "c": 7.643}, "sites": [["Mn", "2a", 0, 0, 0], ["Rh", "2b", 0, 0, 0.5], ["Ir", "4d", 0, 0.5, 0.25]], "relaxed_in": "r²SCAN", "before_relaxation": {"source": "a calculated one from the Alexandria database", "space_group": "I4/mmm", "cell": {"a": 3.824, "c": 7.613}, "sites": [["Mn", "2a", 0, 0, 0], ["Rh", "2b", 0, 0, 0.5], ["Ir", "4d", 0, 0.5, 0.25]]}}, "values": {"formation_energy_eV_per_atom": -0.229, "energy_above_hull_meV_per_atom": 21, "cohesive_energy_eV_per_atom": 5.96, "band_gap_eV": 0.0, "states_at_fermi_level_per_eV_per_atom": 1.03, "unenhanced_sommerfeld_coefficient_mJ_per_K2_per_mol_of_atoms": 2.43, "density_g_per_cm3": 16.24, "volume_Å3_per_atom": 13.86, "magnetic_order": "antiferromagnetic", "kind_of_order_is_decided_in_this_method": true, "net_moment_μB_per_formula_unit": 0.0, "formation_energy_with_spin_orbit_eV_per_atom": -0.237, "band_gap_with_spin_orbit_eV": 0.0, "states_at_fermi_level_with_spin_orbit_per_eV_per_atom": 0.94, "dimensions_of_bonding": 3, "is_polar": false, "nearest_neighbours_Å": {"Ir–Ir": 2.69, "Mn–Rh": 2.69}, "neighbours": {"Mn": "4 Rh at 2.69 Å and 8 Ir at 2.70 Å [cuboctahedron]", "Rh": "4 Mn at 2.69 Å and 8 Ir at 2.70 Å [cuboctahedron]", "Ir": "4 Ir at 2.69 Å, 4 Mn at 2.70 Å and 4 Rh at 2.70 Å [cuboctahedron]"}, "shortest_distances_of_other_pairs_Å": {"Mn–Mn": 3.81, "Rh–Rh": 3.81}, "lowest_mixture_of_other_formulas": [{"formula": "MnIr", "space_group": "P4/mmm", "share_of_atoms": 0.458, "formation_energy_eV_per_atom": -0.471, "structure_is_by_analogy": true}, {"formula": "Rh2Ir", "space_group": "Immm", "share_of_atoms": 0.375, "formation_energy_eV_per_atom": -0.025, "structure_is_from": "Alexandria"}, {"formula": "MnIr7", "space_group": "Fm-3m", "share_of_atoms": 0.167, "formation_energy_eV_per_atom": -0.144, "structure_is_from": "Alexandria"}], "energy_above_that_mixture_meV_per_atom": 21}, "run_times": {"relaxation_and_ground_state": ["The learned potential PET-OMat, first guess at the structure, which DFT may not use (4 atoms): 10 s on 4 vCPUs (AMD EPYC).", "r²SCAN single point, 8 runs (spin-polarised): from 8 s (4 atoms, 144 k-points) to 36 s (8 atoms, 432 k-points, light settings) on 4 vCPUs (Intel Xeon), summing to 2.5 min.", "r²SCAN single point, 2 runs (spin-polarised, light settings): 11 s (8 atoms, 500 k-points) and 23 s (16 atoms, 256 k-points) on 16 vCPUs (Intel Xeon).", "r²SCAN relaxation (4 atoms, 800 k-points, spin-polarised, 6 steps): 19 s on 4 vCPUs (Intel Xeon).", "r²SCAN relaxation, 3 runs (spin-polarised): from 16 s (8 atoms, 810 k-points, 4 steps) to 24 s (8 atoms, 384 k-points, 5 steps) on 16 vCPUs (Intel Xeon), summing to 64 s.", "r²SCAN single point with band energies (8 atoms, 810 k-points, bands at 175 k-points, spin-polarised): 23 s on 16 vCPUs (Intel Xeon).", "r²SCAN single point with density of states (8 atoms, 216 k-points, 1,728-point k-mesh for the density of states, spin-polarised): 14 s on 16 vCPUs (Intel Xeon).", "r²SCAN+SOC single point with density of states (8 atoms, 216 k-points, 1,728-point k-mesh for the density of states): 60 s on 16 vCPUs (Intel Xeon).", "Together these used 64 vCPU-minutes."]}}